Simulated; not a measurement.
{"formula": "CaAg2Au4Sn", "space_group": "R-3m", "property": "relaxed structure and formation energy", "method": {"name": "r²SCAN", "program": "our DFT code", "known_error": "On alloys and other crystals with few anions or none in our tests, it missed measured formation enthalpies by 0.05 eV per atom and volumes by 1.5% on average. Its competing phases and elements may have used any of our builds. Put on one zero, their energies agreed within 0.13 meV per atom in nine of ten, but about one magnetic run in fifty ended in another state."}, "notes": ["A learned potential took the relaxation's first steps, and DFT finished it. No distortion of lower symmetry was looked for, except any that an order of spins or orbitals brings, so the crystal may be unstable against one.", "The values with spin–orbit coupling rest on a further run, with no atom moved. All the others leave it out. In our tests on six compounds, our DFT code and VASP differed by 0.01 eV per atom on average in the coupling's effect on the formation energy.", "The hull is built from a list of measured and predicted phases of these elements, in the same method. Most of those were relaxed by a learned potential and then loosely by DFT, which in a few left the potential's cell as it was.", "In our tests the cohesive energies of 22 transition metals missed by 0.4 eV per atom on average, and a compound carries its elements' errors in proportion.", "The states at the Fermi level are averaged over about 0.1 eV.", "A label such as Au1 counts that element's sites, in the structure's order.", "The formation energy is relative to fcc Ca, fcc Ag, fcc Au and grey Sn.", "Our list of phases has no other structure of this formula, so none was compared.", "r²SCAN puts grey tin, the reference for Sn, about 0.1 eV per atom too far below white tin, the metal (against the real difference in Mehl et al., arXiv:2010.07168). So a metal's formation energy can be about 0.1 eV too high for each Sn atom, as our fit to measured intermetallics also finds, with a wide scatter. That changes its energy above the hull only where elemental Sn is a competing phase."], "caution": "Some of these results are doubtful; see the notes after them.", "structure": {"cell": {"a": 4.836, "c": 23.284}, "sites": [["Ca", "3a", 0, 0, 0], ["Ag", "6c", 0, 0, 0.2564], ["Au", "6c", 0, 0, 0.1305], ["Au", "6c", 0, 0, 0.3796], ["Sn", "3b", 0, 0, 0.5]], "relaxed_in": "r²SCAN", "before_relaxation": {"source": "a calculated one from the Alexandria database", "space_group": "R-3m", "cell": {"a": 4.861, "c": 23.658}, "sites": [["Ca", "3a", 0, 0, 0], ["Ag", "6c", 0, 0, 0.2553], ["Au", "6c", 0, 0, 0.1285], ["Au", "6c", 0, 0, 0.3795], ["Sn", "3b", 0, 0, 0.5]]}}, "values": {"formation_energy_eV_per_atom": -0.268, "energy_above_hull_meV_per_atom": 93, "cohesive_energy_eV_per_atom": 3.36, "band_gap_eV": 0.0, "states_at_fermi_level_per_eV_per_atom": 0.24, "unenhanced_sommerfeld_coefficient_mJ_per_K2_per_mol_of_atoms": 0.57, "density_g_per_cm3": 12.28, "volume_Å3_per_atom": 19.65, "magnetic_order": "none", "formation_energy_with_spin_orbit_eV_per_atom": -0.255, "band_gap_with_spin_orbit_eV": 0.0, "states_at_fermi_level_with_spin_orbit_per_eV_per_atom": 0.24, "dimensions_of_bonding": 3, "is_polar": false, "nearest_neighbours_Å": {"Au–Sn": 2.8, "Ag–Au": 2.87, "Ca–Au": 2.99}, "neighbours": {"Ca": "8 Au (6 at 2.99 and 2 at 3.04 Å) and 6 Ag at 3.32 Å", "Ag": "8 Au at 2.87 to 3.06 Å and 3 Ca at 3.32 Å", "Au1": "3 Sn at 2.92 Å, 4 Ag (1 at 2.93 and 3 at 3.06 Å), 1 Ca at 3.04 Å and 6 Au (3 at 3.26 and 3 at 3.41 Å)", "Au2": "1 Sn at 2.80 Å, 4 Ag (1 at 2.87 and 3 at 2.88 Å), 3 Ca at 2.99 Å and 3 Au at 3.41 Å", "Sn": "8 Au (2 at 2.80 and 6 at 2.92 Å) [cube]"}, "shortest_distances_of_other_pairs_Å": {"Ag–Sn": 3.49}, "lowest_mixture_of_other_formulas": [{"formula": "Ca4Au10Sn3", "space_group": "Cmce", "share_of_atoms": 0.531, "formation_energy_eV_per_atom": -0.61, "structure_is_by_analogy": true}, {"formula": "Ag4Au3", "space_group": "Immm", "share_of_atoms": 0.306, "formation_energy_eV_per_atom": -0.074, "structure_is_from": "Alexandria"}, {"formula": "Ag3Au", "space_group": "Pm-3m", "share_of_atoms": 0.1, "formation_energy_eV_per_atom": -0.059, "structure_is_from": "the Materials Project"}, {"formula": "AuSn", "space_group": "P6_3/mmc", "share_of_atoms": 0.062, "formation_energy_eV_per_atom": -0.13, "structure_is_from": "the Materials Project"}], "energy_above_that_mixture_meV_per_atom": 93}, "notes_on_the_results": {"notes": ["In a separate calculation of its elastic constants at 0 K, a strain lowered the structure's energy, so it came out mechanically unstable. These values are for it undistorted.", "No lower state came from starting with parallel spins."]}, "run_times": {"relaxation_and_ground_state": ["The learned potential PET-MAD, first guess at the structure, which DFT may not use (8 atoms): 13 s on 4 vCPUs (AMD EPYC).", "Our DFT code, r²SCAN single point, 5 runs (8 atoms): from 6 s (242 k-points, light settings) to 15 s (700 k-points) on 4 vCPUs (AMD EPYC), summing to 48 s.", "Our DFT code, r²SCAN relaxation (8 atoms, 256 k-points, 5 steps): 15 s on 4 vCPUs (AMD EPYC).", "Our DFT code, r²SCAN single point with band energies (8 atoms, 256 k-points, bands at 154 k-points): 14 s on 16 vCPUs (AMD EPYC).", "Our DFT code, r²SCAN single point with density of states (8 atoms, 108 k-points, 864-point k-mesh for the density of states): 16 s on 4 vCPUs (AMD EPYC).", "Our DFT code, r²SCAN+SOC single point with density of states (8 atoms, 108 k-points, 864-point k-mesh for the density of states): 15 s on 16 vCPUs (AMD EPYC).", "Together these used 14 vCPU-minutes."]}}